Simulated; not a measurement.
{"formula": "CuP10", "space_group": "P-1", "property": "effective masses", "method": {"name": "r²SCAN+rVV10 without spin–orbit coupling or phonons, as the bare bands' conductivity masses, averaged over each edge's carriers at 300 K", "program": "The DFT code and BoltzTraP2 26.3.1", "known_error": "In our tests against HSE06 with spin–orbit coupling, r²SCAN's mean masses were 8% off for the electrons of 12 semiconductors and 13% off for the holes of nine, which were mostly too light."}, "notes": ["A carrier's mass is the harmonic mean over directions.", "The distance to the next band is the least at one k-point, among the states within 0.1 eV of the edge.", "Coordinates of k are in the reciprocal axes of the conventional cell.", "The remaining notes are on the crystal's structure and ground state.", "The gap in r²SCAN+rVV10 is typically 20 to 30% too narrow, by our tests."], "structure": {"cell": {"a": 7.114, "b": 11.495, "c": 11.83, "alpha": 68.08, "beta": 83.5, "gamma": 84.02}, "sites": [["Cu", "2i", 0.2294, 0.1176, 0.468], ["Cu", "2i", 0.2262, 0.823, 0.7524], ["P", "2i", 0.0542, 0.3203, 0.9201], ["P", "2i", 0.0547, 0.5482, 0.6916], ["P", "2i", 0.0619, 0.8305, 0.462], ["P", "2i", 0.0672, 0.1018, 0.2005], ["P", "2i", 0.1626, 0.8968, 0.2638], ["P", "2i", 0.1672, 0.6307, 0.5004], ["P", "2i", 0.1725, 0.1276, 0.0086], ["P", "2i", 0.1848, 0.355, 0.7338], ["P", "2i", 0.2258, 0.4393, 0.9776], ["P", "2i", 0.2491, 0.2044, 0.259], ["P", "2i", 0.2504, 0.9054, 0.5453], ["P", "2i", 0.239, 0.6117, 0.795], ["P", "2i", 0.4796, 0.4271, 0.2918], ["P", "2i", 0.4892, 0.6497, 0.0567], ["P", "2i", 0.4766, 0.9063, 0.2677], ["P", "2i", 0.4881, 0.1594, 0.5327], ["P", "2i", 0.4794, 0.6381, 0.5127], ["P", "2i", 0.4849, 0.1471, 0.0131], ["P", "2i", 0.4925, 0.8862, 0.7923], ["P", "2i", 0.5002, 0.6278, 0.2487]], "relaxed_in": "r²SCAN+rVV10", "starting_structure": "a calculated one from the Materials Project"}, "values": {"electron_mass_mₑ": 0.61, "electron_masses_by_direction_mₑ": {"at 3° from [01−1]": 0.4, "at 10° from [1−1−1]": 0.64, "at 4° from a": 1.2}, "electron_mass_within_layers_mₑ": 0.6, "electron_density_of_states_mass_mₑ": 1.5, "effective_density_of_conduction_states_at_300_K_per_cm3": 4.8e+19, "conduction_bottom_at": "near k = (0.36, 0.13, −0.4)", "distance_to_the_next_conduction_band_eV": 0.06, "hole_mass_mₑ": 1.3, "hole_masses_by_direction_mₑ": {"at 18° from the normal to the ac plane": 0.56, "at 5° from [10−1]": 2.2, "at 31° from a": 27}, "hole_mass_within_layers_mₑ": 1.2, "hole_density_of_states_mass_mₑ": 3.4, "effective_density_of_valence_states_at_300_K_per_cm3": 1.6e+20, "valence_top_at": "zone-boundary point k = (0, 0, 0.5)", "distance_to_the_next_valence_band_eV": 0.14}, "ground_state": {"method": "r²SCAN+rVV10", "program": "dft", "energy_above_hull_meV_per_atom": 0, "magnetic_order": "none"}, "run_times": {"this_property": ["r²SCAN+rVV10 single point with band energies, 7 runs (44 atoms, 12 k-points): from 10 s (bands at 1 k-point) to 2.6 min (bands at 320 k-points) on 16 vCPUs (AMD EPYC), summing to 9.3 min.", "BoltzTraP2, band interpolation and Boltzmann transport (44 atoms, 8 bands, 812 irreducible k-points): 31 s on 4 vCPUs (AMD EPYC).", "Together these used 2.5 vCPU-hours."]}}